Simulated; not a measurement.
{"formula": "Nb8RhSi2Sb4", "space_group": "I-42m", "property": "relaxed structure and formation energy", "method": {"name": "r²SCAN", "program": "dft", "known_error": "On compounds other than oxides and halides in our tests, it missed measured formation enthalpies by 0.06 eV per atom and volumes by 1.6% on average. Its competing phases and elements may have used any of our builds. Put on one zero, their energies agreed within 0.13 meV per atom in nine of ten, but about one magnetic run in fifty ended in another state."}, "notes": ["A learned potential took the relaxation's first steps, and DFT finished it. No distortion of lower symmetry was looked for, except any that an order of spins or orbitals brings, so the crystal may be unstable against one.", "The values with spin–orbit coupling rest on a further run, with no atom moved. All the others leave it out.", "The hull is built from a list of measured and predicted phases of these elements, in the same method. Most of those were relaxed by a learned potential and then loosely by DFT, which in a few left the potential's cell as it was.", "In our tests the cohesive energies of 22 transition metals missed by 0.4 eV per atom on average, and a compound carries its elements' errors in proportion.", "The states at the Fermi level are averaged over about 0.1 eV.", "Our list of phases has no other structure of this formula, so none was compared."], "values": {"formation_energy_eV_per_atom": -0.543, "energy_above_hull_meV_per_atom": 18, "cohesive_energy_eV_per_atom": 5.64, "band_gap_eV": 0.0, "states_at_fermi_level_per_eV_per_atom": 0.52, "unenhanced_sommerfeld_coefficient_mJ_per_K2_per_mol_of_atoms": 1.22, "density_g_per_cm3": 8.48, "volume_Å3_per_atom": 18.13, "magnetic_order": "none", "formation_energy_with_spin_orbit_eV_per_atom": -0.542, "band_gap_with_spin_orbit_eV": 0.0, "states_at_fermi_level_with_spin_orbit_per_eV_per_atom": 0.51, "dimensions_of_bonding": 3, "is_polar": false, "nearest_neighbours_Å": {"Si–Si": 2.49, "Rh–Sb": 2.59, "Nb–Si": 2.62}, "neighbours": {"Nb": "2 Si at 2.62 and 2.65 Å, 4 Sb at 2.85 to 3.08 Å and 7 Nb at 2.97 to 3.28 Å", "Rh": "4 Sb at 2.59 Å [tetrahedron, angles 106 to 116°]", "Si": "2 Si at 2.49 Å and 8 Nb (4 at 2.62 and 4 at 2.65 Å)", "Sb": "1 Rh at 2.59 Å and 8 Nb at 2.85 to 3.08 Å"}, "shortest_distances_of_other_pairs_Å": {"Nb–Rh": 3.41, "Sb–Sb": 3.82}, "lowest_mixture_of_other_formulas": [{"formula": "Nb4SiSb2", "space_group": "I4/mcm", "share_of_atoms": 0.736, "formation_energy_eV_per_atom": -0.528, "structure_is_by_analogy": true}, {"formula": "Nb4Rh5Sb5", "space_group": "I-4", "share_of_atoms": 0.108, "formation_energy_eV_per_atom": -0.632, "structure_is_from": "OQMD"}, {"formula": "NbRhSi", "space_group": "Pnma", "share_of_atoms": 0.085, "formation_energy_eV_per_atom": -0.934, "structure_is_from": "the Materials Project"}, {"formula": "Nb3Sb", "space_group": "Pm-3n", "share_of_atoms": 0.072, "formation_energy_eV_per_atom": -0.364, "structure_is_from": "the Materials Project"}], "energy_above_that_mixture_meV_per_atom": 18}, "structure": {"cell": {"a": 10.441, "c": 4.99}, "sites": [["Nb", "16j", 0.0823, 0.2935, 0.2432], ["Rh", "2a", 0, 0, 0], ["Si", "4c", 0, 0.5, 0], ["Sb", "8i", 0.1484, 0.1484, 0.7234]], "relaxed_in": "r²SCAN", "before_relaxation": {"source": "a calculated one, made by putting other elements into a structure from the Materials Project or the Crystallography Open Database and relaxing it with the learned potential PET-OMat", "space_group": "I-42m", "cell": {"a": 10.518, "c": 5.002}, "sites": [["Nb", "16j", 0.0823, 0.2937, 0.2443], ["Rh", "2a", 0, 0, 0], ["Si", "4c", 0, 0.5, 0], ["Sb", "8i", 0.1485, 0.1485, 0.7239]]}}, "notes_on_the_results": {"notes": ["The formation energy is relative to bcc Nb, fcc Rh, diamond Si and rhombohedral Sb.", "No lower state came from starting with parallel spins."]}, "run_times": {"relaxation_and_ground_state": ["The learned potential PET-MAD, first guess at the structure, which DFT may not use (15 atoms): 12 s on 4 vCPUs (AMD EPYC).", "r²SCAN single point, 5 runs (15 atoms): from 15 s (45 k-points, spin-polarised) to 67 s (160 k-points, spin-polarised, light settings) on 4 vCPUs, summing to 3.8 min.", "r²SCAN relaxation (15 atoms, 160 k-points, 5 steps): 12 s on 16 vCPUs (AMD EPYC).", "r²SCAN single point with band energies (15 atoms, 160 k-points, bands at 129 k-points): 15 s on 16 vCPUs (AMD EPYC).", "r²SCAN single point with density of states (15 atoms, 81 k-points, 648-point k-mesh for the density of states): 9 s on 16 vCPUs (AMD EPYC).", "r²SCAN+SOC single point with density of states (15 atoms, 81 k-points, 648-point k-mesh for the density of states): 29 s on 16 vCPUs (AMD EPYC).", "Together these used 33 vCPU-minutes."]}}